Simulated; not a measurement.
{"formula": "Al2SiO4(OH)2", "space_group": "Pnma", "property": "relaxed structure and ground state", "method": {"name": "revPBE+D3", "program": "dft", "in_general": "The crystal is relaxed with density functional theory in a plane-wave PAW code, using revPBE+D3, with spin. That is revPBE, a GGA functional, with the D3(BJ) correction for dispersion forces. DFT starts from a learned potential's guess (PET-MAD or PET-OMat) where that lies near the starting structure, and from the starting structure too where the guess goes far. A few collinear magnetic orders are tried wherever a moment survives, and the relaxation keeps the starting symmetry unless such an order lowers it. All this is at 0 K, for perfectly ordered crystals, without zero-point energy, spin–orbit coupling or a Hubbard U.", "caveats": ["The real crystal has each H in one of two places at random. This is an ordered model of it."]}, "values": {"volume_Å3_per_atom": 8.17, "density_g_per_cm3": 3.33, "formation_energy_eV_per_atom": -2.353, "band_gap_eV": 5.46, "least_direct_gap_eV": 5.46, "magnetic_order": "none"}, "structure": {"cell": {"a": 9, "b": 8.547, "c": 4.672}, "sites": [["Al", "8d", 0.13, 0.0803, 0.0953], ["H", "8d", 0.223, 0.1379, 0.5549], ["Si", "4c", 0.4392, 0.25, 0.8997], ["O", "4c", 0.0284, 0.25, 0.2911], ["O", "4c", 0.2538, 0.25, 0.9272], ["O", "8d", 0.0068, 0.5937, 0.2161], ["O", "8d", 0.2472, 0.5649, 0.9073]], "relaxed_in": "revPBE+D3", "starting_structure": "a calculated one from the Open Quantum Materials Database", "before_relaxation": {"space_group": "Pnma", "cell": {"a": 8.948, "b": 8.479, "c": 4.662}, "sites": [["Al", "8d", 0.1298, 0.0802, 0.0974], ["H", "8d", 0.2211, 0.1383, 0.5615], ["Si", "4c", 0.4392, 0.25, 0.9004], ["O", "4c", 0.0276, 0.25, 0.2897], ["O", "4c", 0.2531, 0.25, 0.9283], ["O", "8d", 0.0061, 0.5933, 0.2162], ["O", "8d", 0.2482, 0.5652, 0.9115]]}}, "notes_on_the_results": {"notes": ["Relaxed Al₂SiO₄(OH)₂: space group Pnma, 44 atoms in the primitive cell, 8.17 Å³ per atom, 3.33 g/cm³", "Neighbours: Al has 6 O at 1.83 to 1.99 Å [AlO₆ octahedron, angles 84 to 100°]. H has 1 O at 0.97 Å, and faces 1 O at 2.00 Å (O–H···O 153°). Si has 4 O (1 at 1.65, 2 at 1.66 and 1 at 1.67 Å) [SiO₄ tetrahedron, angles 107 to 115°]. O1, O2 and O3 have 1 Si at 1.65 to 1.67 Å and 2 Al at 1.91 to 1.99 Å. O4 has 1 H at 0.97 Å and 2 Al at 1.83 and 1.85 Å (Al–O–Al 140°). The shortest Al–Al distance is 2.86 Å and Al–Si 3.22 Å.", "Formation energy: −2.353 eV per atom, from fcc Al (space group Fm-3m), H₂ molecules, Si (space group Fd-3m) and O₂ molecules.", "Magnetism: no moments survive from a start with parallel spins.", "Band gap (revPBE+D3): 5.46 eV, direct, at Γ."]}, "run_times": {"this_calculation": ["The learned potential PET-MAD, first guess at the structure, which DFT may not use (44 atoms): 22 s on 4 vCPUs (AMD EPYC).", "revPBE+D3 single point (44 atoms, 24 k-points, spin-polarised): 10 s on 4 vCPUs (AMD EPYC).", "revPBE+D3 single point (44 atoms, 108 k-points): 8 s on 16 vCPUs (AMD EPYC).", "revPBE+D3 relaxation (44 atoms, 24 k-points, 6 steps): 9 s on 16 vCPUs (AMD EPYC).", "revPBE+D3 single point with band energies (44 atoms, 24 k-points, bands at 52 k-points): 9 s on 16 vCPUs (AMD EPYC).", "revPBE+D3 single point with band energies (44 atoms, 24 k-points, bands at 10 k-points): 8 s on 4 vCPUs (AMD EPYC).", "s-dftd3, D3 dispersion energies at several volumes (44 atoms): 2 s on 4 vCPUs (AMD EPYC).", "Together these used 9.7 vCPU-minutes."]}}